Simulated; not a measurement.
{"formula": "Ag3Sc3HfS8", "space_group": "C2/m", "property": "band gap under pressure", "method": {"name": "r²SCAN, from cells of slightly less and more volume with the shape and atoms relaxed, at 0 K", "program": "dft", "known_error": "In our tests of r²SCAN on nine mostly stiff crystals without moments, the gap's dE/d ln V was on average 1.0 eV from the measured one and its dE/dP 7 meV per GPa, though a soft crystal's error per GPa can be many times that."}, "notes": ["The slopes leave out spin–orbit coupling, which can change them.", "The remaining notes are on the crystal's structure and ground state.", "r²SCAN puts Cu's and Ag's filled d levels too high, so such a compound's gap is typically 0.6 to 1.1 eV too narrow, and can close."], "caution": "Some of these results are doubtful; see the notes after them.", "structure": {"cell": {"a": 13.014, "b": 7.448, "c": 10.083, "beta": 139.42}, "sites": [["Ag", "2a", 0, 0, 0], ["Ag", "4e", 0.25, 0.25, 0], ["Sc", "2c", 0, 0, 0.5], ["Sc", "4f", 0.25, 0.25, 0.5], ["Hf", "2d", 0, 0.5, 0.5], ["S", "4i", 0.0383, 0, 0.2832], ["S", "4i", 0.4615, 0, 0.7126], ["S", "8j", 0.2102, 0.2523, 0.7164]], "relaxed_in": "r²SCAN", "starting_structure": "a calculated one from the Alexandria database"}, "values": {"gap_slope_with_pressure_meV_per_GPa": null, "gap_slope_with_log_volume_eV": null, "least_direct_gap_slope_with_log_volume_eV": null, "hydrostatic_bulk_modulus_GPa": 10.1}, "ground_state": {"method": "r²SCAN", "program": "dft", "energy_above_hull_meV_per_atom": 39, "band_gap_eV": 1.34, "band_gap_with_spin_orbit_eV": 1.33, "magnetic_order": "none"}, "notes_on_the_results": {"notes": ["With 0.5% less and more volume (steps of 0.005 in ln V), and the shape and atoms relaxed, the pressure changes by +0.049 and −0.052 GPa, which is a bulk modulus of 10.1 GPa. Each 1% of volume changes a by 0.11%, b by 0.00% and c by −0.71%, and the angles too.", "The r²SCAN gap changes by −14.1 meV when squeezed and by +17.9 meV when stretched. Those make no single slope. The squeezed side alone gives a dE/d ln V of 2.82 eV and the stretched side 3.58, and neither counts as a result.", "The least direct gap changes by −10.0 meV when squeezed and by +12.2 meV when stretched. Those make no single slope. The squeezed side alone gives a dE/d ln V of 2.00 eV and the stretched side 2.45, and neither counts as a result.", "The usual steps of 2%, with a looser tolerance on the forces, were set aside, since their modulus differed from that of a first calculation of the elastic constants. The cause may be numerical, but these results may also hold only for small changes of volume.", "The three cells that give the values were all relaxed in the DFT code. The run times, inputs and messages also cover those of the larger steps.", "The remaining notes are on the crystal's structure and ground state.", "The crystal's relaxation moved far from the starting structure."]}, "run_times": {"this_property": ["r²SCAN relaxation in a fixed cell, 9 runs (15 atoms, 5×5×5 k-mesh): from 17 s to 34 s (both of those: 3 steps) on 16 vCPUs, summing to 3.5 min.", "r²SCAN single point with band energies, 3 runs (15 atoms, 3×3×3 k-mesh, bands at 53 k-points): 7 to 13 s each on 16 vCPUs, summing to 27 s.", "r²SCAN relaxation in a fixed cell, 5 runs (15 atoms, 5×5×5 k-mesh): from 88 s (2 steps) to 1.9 min (3 steps) on 4 vCPUs (Intel Xeon), summing to 8.4 min.", "r²SCAN single point with band energies, 3 runs (15 atoms, 3×3×3 k-mesh, bands at 53 k-points): 24 to 27 s each on 4 vCPUs (Intel Xeon), summing to 78 s.", "Together these used 1.7 vCPU-hours."]}}